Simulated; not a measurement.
{"formula": "CuCrP2Se6", "space_group": "C2", "property": "refractive index and optical absorption", "method": {"name": "r²SCAN+rVV10 by independent particles, moved to HSE06's gap, without excitons, local fields, phonons or spin–orbit coupling", "program": "dft", "known_error": "We have no test on magnets, and in our tests on 54 other crystals with direct gaps over 1.2 eV, it missed the refractive index measured below the gap by 3% on average."}, "notes": ["In a magnet one shift for all transitions is crude, and those within an ion's own shell, which colour many such crystals, are missing. Local fields would lower the index and the absorption most for light polarised perpendicular to its layers. In our tests on four layered semiconductors, that index less the one within the layers was 0.2 to 0.6 too high, so a large birefringence may be half the real one, and a small one many times too small or of the wrong sign.", "HSE06 can open a false gap in a magnetic chalcogenide, pnictide or intermetallic compound of V, Cr, Fe, Co or Ni that is really a metal, or make a real gap far too wide: in one of our tests three times the measured one.", "The onsets share the error of HSE06's gap. In our tests on 44 magnetic insulators of 3d metals, HSE06 missed the measured gap, mostly an edge of absorption, by 0.7 eV on average, and was usually too wide.", "Coordinates of k are in the reciprocal axes of the conventional cell.", "The remaining notes are on the crystal's structure and ground state.", "Without a U, the gap in r²SCAN+rVV10 of a compound with moments on an open d shell can be several times too narrow.", "r²SCAN+rVV10 can choose the wrong magnetic order, or give one to a crystal that really has none."], "caution": "The crystal's structure or ground state is in some doubt; see the notes after the results.", "structure": {"cell": {"a": 6.205, "b": 10.751, "c": 6.946, "beta": 106.89}, "sites": [["Cu", "2a", 0, 0, 0], ["Cr", "2a", 0, 0.6597, 0], ["P", "4c", 0.0536, 0.3269, 0.1654], ["Se", "4c", 0.2347, 0.8205, 0.2441], ["Se", "4c", 0.2422, 0.502, 0.246], ["Se", "4c", 0.2383, 0.658, 0.7549]], "relaxed_in": "r²SCAN+rVV10", "starting_structure": "a calculated one from the Materials Project"}, "values": {"refractive_index_at_long_wavelengths": 3.18, "electronic_permittivity": 10.1, "refractive_index_at_589_nm": 2.21, "refractive_index_at_589_nm_by_polarisation": {"along b": 2.11, "along a": 2.5, "perpendicular to the ab plane": 2.54}, "birefringence_at_long_wavelengths": 0.821, "birefringence_at_589_nm": 0.424, "abbe_number": null, "onset_of_direct_absorption_at_1_per_μm_eV": 1.59, "onset_above_band_gap_eV": 0.21, "onset_of_direct_absorption_at_10_per_μm_eV": 1.72, "direct_absorption_at_589_nm_per_μm": 44, "efficiency_of_an_ideal_solar_cell_0.5_μm_thick_by_direct_absorption_percent": 25.6}, "ground_state": {"method": "r²SCAN+rVV10", "program": "dft", "energy_above_hull_meV_per_atom": 0, "magnetic_order": "ferromagnetic", "kind_of_order_is_decided_in_this_method": false}, "notes_on_the_results": {"notes": ["Every transition is moved up by 0.75 eV, which makes the least direct gap 1.58 eV, as in HSE06. The band gap in HSE06 is 1.37 eV, and without phonons nothing is absorbed between the two.", "The transition across r²SCAN+rVV10's least direct gap, at a point near k = (0.35, 0.01, −0.35), is weak: its Kane energy 2|p|²/m is 0.11 eV, as a mean over polarisations. The first transition at that point whose mean Kane energy is 1 eV or more lies 2.36 eV higher.", "The polarisations' onsets lie close together: their spread, from where one reaches 1 per μm to where all do, is 0.01 eV.", "Up to 9 eV, the mean ε₂, smoothed, has peaks of 13 at 2.0 eV, 7.1 at 3.1 eV, 8.6 at 4.2 eV and 11 at 5.4 eV.", "Light of 589 nm lies above the direct gap, so the index there is the real part of a complex one, which we haven't tested and which can change fast with the wavelength. The mean index doesn't rise from 656 nm to 486, where it is 4.33 and 2.86, so it has no Abbe number.", "Sunlight (AM1.5G) offers 33.9 mA/cm² above the band gap of 1.37 eV, of which a film 500 nm thick on a mirror, with no reflection at its front, absorbs 26.0 by direct transitions. With only the radiative loss of a perfect absorber with that gap, a film's efficiency would be 25.6%.", "The remaining notes are on the crystal's structure and ground state.", "The magnetic order is undecided, since the lowest states are too close to rank with confidence.", "The gap depends on the order: in r²SCAN+rVV10 and on the same k-points, another state, with opposed spins and no net moment, has a gap that is 0.18 eV wider."]}, "run_times": {"this_property": ["HSE06 single point with band energies (10 atoms, 36 k-points, bands at 11 k-points, spin-polarised): 1.8 min on 16 vCPUs (AMD EPYC).", "r²SCAN+rVV10 single point with independent-particle optics, 2 runs (10 atoms, 192 k-points, spin-polarised): 73 s (1 k-point for the optics, 20 empty bands) and 20 min (47 empty bands) on 16 vCPUs (AMD EPYC).", "Together these used 6.2 vCPU-hours."]}}